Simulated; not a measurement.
{"title": "The residual resistivity of Mo (bcc) with F on sites of Mo, 12.0 for each 100 of all its sites", "composition, at.%": {"Mo": 88.0, "F": 12.0}, "the perfect crystal": "Mo (bcc), Im-3m (229)", "series": ["The residual resistivity of Mo (bcc) with F on sites of Mo", "The residual resistivity of Mo (bcc) with defects, about 12 for each 100 of all the crystal's sites", "The residual resistivity of metals with F on sites of the host, about 12 for each 100 of all the crystal's sites"], "method": "The Kubo–Greenwood formula, summed by our own script on the levels and velocities of plane-wave PAW DFT in VASP 6.6.1, in r²SCAN, PBEsol and LDA, all on structures that PBEsol relaxed at 520 eV on 2×2×2 k-points. Each method has one self-consistent run on each cell, on 8 other inequivalent k-points, at 400 eV, with a Gaussian smearing of 0.1 eV and the PBE PAW datasets F and Mo. The runs have no spin, and no moments were tried. A periodic cell conducts perfectly by itself, so each one's conductivity, as a mean over directions, was summed with an added scattering rate η of 0.1 to 0.5 eV (a Lorentzian's half width), and fitted to 1/(ρ + aη) + cη. The result is the cells' mean ρ, and the extrapolation is our own. The atoms are at rest, so it leaves out phonons, as well as grain boundaries, surfaces, spin–orbit coupling and localisation beyond the cell.", "structures found by": "Three supercells of different shapes each had 200 Mo sites. In each, 24 random Mo atoms were replaced by F. Each cell was shaken and relaxed on the learned potential PET-MAD, and PBEsol then relaxed its atoms and its cell. The disorder is frozen in, and wasn't annealed. We didn't calculate whether the crystal would hold so much, or would hold it in this form, so a real film may instead have other defects, clusters or a second phase.", "our tests": "We compared about 680 of our results with about 3 defects for each 100 sites, in PBEsol, with the dilute limit by another method and program, which they needn't match exactly. In hosts with ample carriers, about 530 defects with no spin gave a median of 0.99 times that limit, with four fifths between 0.78 and 1.22 times, and all between 0.3 and 2.5. Another 70 weak scatterers, whose limit is under 5 µΩ·cm, gave 0.8 to 2.3 times, and 34 that were run with spin 0.2 to 1.9. In semimetals and other hosts with few carriers, 46 gave 0.1 to 3.3 times. That leaves out the cases that we call unresolved and ten whose guests lay in another place, and no larger amount was compared. The functionals share these errors, so their spread is no bound on them.", "lab check": "This method narrowly passed its lab check on crystals. r²SCAN (or PBEsol, for three with moments) was off by a factor of 1.32 on average, where our limit for passing is 1.35, against the measured residual resistivities of 21 crystals with 2 to 26% of vacancies or solutes. It gave 0.6 to 1.3 times the measured value, but 3.5 times for one nitride whose perfect crystal is unstable. It put in the right order all ten pairs that differ only in amount, and whose measured values differ by over 20%. None had interstitials or exchanged atoms, and none was of NiAl, TiN, Ru, Mo, Rh or Ir.", "doubts": ["Some of these results are doubtful; see the notes after them."], "results": {"r²SCAN": {"the residual resistivity, in µΩ·cm": 90.1, "the same from each cell alone, µΩ·cm": [93.2, 86.7, 90.5], "the same from η of 0.2 to 0.6 eV, µΩ·cm": 90.1, "the same for the perfect crystal, which should give zero, µΩ·cm": 0.1, "states at the Fermi level, per eV and atom": 0.6, "the perfect crystal's states there": 0.52}, "PBEsol": {"the residual resistivity, in µΩ·cm": 85.9, "the same from each cell alone, µΩ·cm": [88.9, 83.6, 85.0], "the same from η of 0.2 to 0.6 eV, µΩ·cm": 86.0, "the same for the perfect crystal, which should give zero, µΩ·cm": 0.1, "states at the Fermi level, per eV and atom": 0.65, "the perfect crystal's states there": 0.57}, "LDA": {"the residual resistivity, in µΩ·cm": 84.4, "the same from each cell alone, µΩ·cm": [87.6, 82.4, 83.3], "the same from η of 0.2 to 0.6 eV, µΩ·cm": 84.6, "the same for the perfect crystal, which should give zero, µΩ·cm": 0.1, "states at the Fermi level, per eV and atom": 0.65, "the perfect crystal's states there": 0.57}}, "the methods' range, as % of their mean": 7, "the resistivity over the number of defects for each 100 of all the sites, µΩ·cm": {"r²SCAN": 7.5, "PBEsol": 7.2, "LDA": 7.0}, "each element's rough share of the states at the Fermi level within the atoms' spheres, in r²SCAN, %": {"Mo": 98, "F": 2}, "the relaxed cells, in PBEsol": {"density, g/cm³": 9.61, "the perfect crystal's density, g/cm³": 10.5, "swelling over the perfect crystal with as many sites, % by volume (unsure by 0.5 points or more)": -1.5, "the largest principal strain of any cell against the perfect crystal, at equal volumes, % (unsure by up to 2 points)": 0.8, "rms move of the atoms from their sites, Å": 0.42, "shortest and typical distance from an atom of the first element to the nearest of the second, Å": {"F–F": [2.18, 2.36], "F–Mo": [2.04, 2.14], "Mo–Mo": [2.46, 2.62]}}, "the first cell": {"vectors, Å": [[-3.116, -6.212, -12.369], [3.11, -12.451, 6.2], [-13.97, -1.561, 4.63]], "atoms, Å": [["F", -1.13, -12.86, -7.3], ["F", -9.41, -6.25, 5.06], ["F", -12.47, -18.81, -1.09], ["F", -9.32, -15.47, -4.28], ["F", -14.11, -14.07, -0.36], ["F", -9.41, -10.36, -6.26], ["F", -15.52, -8.26, -3.06], ["F", -12.93, -13.82, 1.61], ["F", -6.18, -14.44, 3.29], ["F", -0.17, -12.51, -1.12], ["F", -13.88, -8.86, -1.33], ["F", -12.51, -9.37, 1.17], ["F", -3.16, -6.31, -1.91], ["F", -2.12, -12.48, 3.08], ["F", -11.36, -9.16, 3.23], ["F", -11.94, -10.94, 4.57], ["F", -3.04, -5.19, 0.07], ["F", -6.17, -12.77, 5.08], ["F", -8.04, -6.23, 3.24], ["F", -6.09, -6.27, 2.03], ["F", -0.63, -1.43, -1.52], ["F", -12.43, -17.66, -3.11], ["F", -6.32, -10.79, 6.34], ["F", -3.27, -14.01, -7.76], ["Mo", -9.34, -18.72, -3.05], ["Mo", -7.77, -17.11, -4.59], ["Mo", -6.19, -15.54, -6.2], ["Mo", -6.26, -18.66, -3.07], ["Mo", -4.66, -17.1, -4.64], ["Mo", -3.13, -15.53, -6.16], ["Mo", -1.6, -17.15, -4.6], ["Mo", -14.0, -14.04, -4.61], ["Mo", -14.07, -17.33, -1.46], ["Mo", -12.41, -15.48, -3.13], ["Mo", -10.91, -14.07, -4.68], ["Mo", -9.32, -12.59, -6.17], ["Mo", -7.8, -10.87, -7.73], ["Mo", -6.27, -9.37, -9.24], ["Mo", -4.71, -7.8, -10.81], ["Mo", -10.84, -17.14, -1.45], ["Mo", -7.78, -14.01, -4.59], ["Mo", -6.24, -12.46, -6.19], ["Mo", -4.7, -10.9, -7.71], ["Mo", -3.13, -9.33, -9.22], ["Mo", -7.79, -17.1, -1.56], ["Mo", -6.24, -15.57, -3.06], ["Mo", -4.69, -13.99, -4.64], ["Mo", -3.17, -12.49, -6.21], ["Mo", -1.54, -10.79, -7.69], ["Mo", -4.68, -17.12, -1.52], ["Mo", -3.13, -15.56, -3.08], ["Mo", -1.55, -14.09, -4.65], ["Mo", -0.01, -15.62, -3.08], ["Mo", -15.55, -9.41, -6.17], ["Mo", -14.01, -7.79, -7.67], ["Mo", -14.01, -10.9, -4.63], ["Mo", -12.48, -9.28, -6.14], ["Mo", -10.89, -7.78, -7.68], ["Mo", -12.42, -12.44, -3.22], ["Mo", -10.95, -10.87, -4.63], ["Mo", -7.8, -7.77, -7.7], ["Mo", -6.26, -6.24, -9.24], ["Mo", -12.41, -15.69, -0.07], ["Mo", -10.9, -14.03, -1.63], ["Mo", -9.36, -12.41, -3.07], ["Mo", -7.74, -10.89, -4.6], ["Mo", -6.25, -9.32, -6.14], ["Mo", -4.68, -7.81, -7.72], ["Mo", -3.13, -6.28, -9.3], ["Mo", -10.95, -17.13, 1.52], ["Mo", -9.33, -15.57, -0.04], ["Mo", -7.79, -14.0, -1.55], ["Mo", -6.26, -12.45, -3.1], ["Mo", -4.67, -10.91, -4.64], ["Mo", -3.12, -9.34, -6.16], ["Mo", -7.8, -17.1, 1.58], ["Mo", -6.22, -15.57, 0.03], ["Mo", -4.68, -14.0, -1.53], ["Mo", -3.13, -12.45, -3.07], ["Mo", -1.6, -10.88, -4.64], ["Mo", -3.11, -15.56, 0.04], ["Mo", -1.58, -14.06, -1.52], ["Mo", -0.04, -15.59, 0.04], ["Mo", -14.02, -7.77, -4.64], ["Mo", -12.44, -6.21, -6.15], ["Mo", -13.99, -10.94, -1.57], ["Mo", -12.46, -9.31, -3.07], ["Mo", -10.91, -7.8, -4.61], ["Mo", -9.37, -6.24, -6.17], ["Mo", -12.52, -12.45, -0.22], ["Mo", -10.95, -10.89, -1.52], ["Mo", -9.39, -9.31, -3.09], ["Mo", -7.83, -7.82, -4.62], ["Mo", -6.26, -6.22, -6.16], ["Mo", -4.68, -4.7, -7.72], ["Mo", -12.52, -15.6, 3.17], ["Mo", -10.81, -14.05, 1.52], ["Mo", -9.38, -12.47, 0.03], ["Mo", -7.8, -10.88, -1.51], ["Mo", -6.25, -9.32, -3.04], ["Mo", -4.67, -7.75, -4.6], ["Mo", -3.16, -6.25, -6.12], ["Mo", -9.37, -15.59, 3.08], ["Mo", -7.81, -14.02, 1.56], ["Mo", -6.26, -12.45, -0.01], ["Mo", -4.68, -10.9, -1.53], ["Mo", -3.16, -9.37, -3.1], ["Mo", -1.66, -7.79, -4.64], ["Mo", -4.64, -14.02, 1.57], ["Mo", -3.19, -12.45, 0.05], ["Mo", -1.52, -10.89, -1.56], ["Mo", -0.14, -9.3, -3.07], ["Mo", -1.6, -14.0, 1.5], ["Mo", 1.48, -13.98, 1.55], ["Mo", -15.53, -6.14, -3.13], ["Mo", -12.45, -6.23, -3.07], ["Mo", -10.92, -7.76, -1.5], ["Mo", -9.36, -6.2, -3.07], ["Mo", -7.81, -4.65, -4.63], ["Mo", -12.38, -12.42, 3.11], ["Mo", -10.99, -11.04, 1.49], ["Mo", -9.36, -9.34, 0.01], ["Mo", -7.83, -7.78, -1.5], ["Mo", -6.27, -6.23, -3.12], ["Mo", -4.66, -4.69, -4.61], ["Mo", -10.9, -14.04, 4.64], ["Mo", -9.33, -12.47, 3.14], ["Mo", -7.8, -10.91, 1.58], ["Mo", -6.24, -9.3, 0.08], ["Mo", -4.73, -7.78, -1.53], ["Mo", -1.57, -4.68, -4.6], ["Mo", -9.34, -15.56, 6.21], ["Mo", -7.88, -14.11, 4.75], ["Mo", -6.19, -12.27, 3.0], ["Mo", -4.66, -10.88, 1.58], ["Mo", -3.13, -9.34, 0.0], ["Mo", -1.58, -7.82, -1.56], ["Mo", -4.49, -14.1, 4.75], ["Mo", -1.55, -10.85, 1.49], ["Mo", -0.11, -9.3, -0.01], ["Mo", -1.51, -14.05, 4.69], ["Mo", 0.08, -12.42, 3.01], ["Mo", -12.39, -12.41, 6.21], ["Mo", -14.06, -4.67, -1.56], ["Mo", -14.0, -7.72, 1.49], ["Mo", -12.47, -6.17, -0.02], ["Mo", -10.92, -4.65, -1.54], ["Mo", -10.99, -7.76, 1.52], ["Mo", -9.41, -6.22, 0.04], ["Mo", -7.82, -4.68, -1.54], ["Mo", -6.22, -3.18, -3.07], ["Mo", -9.27, -9.42, 3.13], ["Mo", -7.95, -7.86, 1.64], ["Mo", -6.32, -6.23, -0.1], ["Mo", -4.72, -4.71, -1.57], ["Mo", -3.13, -3.13, -3.11], ["Mo", -10.95, -13.96, 7.71], ["Mo", -9.37, -12.46, 6.23], ["Mo", -7.91, -10.81, 4.68], ["Mo", -6.21, -9.28, 3.19], ["Mo", -4.59, -7.77, 1.65], ["Mo", -1.5, -4.81, -1.62], ["Mo", -7.84, -13.98, 7.78], ["Mo", -4.58, -10.79, 4.69], ["Mo", -3.14, -9.34, 3.1], ["Mo", -1.59, -7.76, 1.53], ["Mo", 0.06, -6.29, -0.03], ["Mo", -3.13, -12.47, 6.24], ["Mo", -1.64, -10.88, 4.65], ["Mo", -0.09, -9.34, 3.05], ["Mo", -0.02, -12.45, 6.19], ["Mo", 1.45, -10.89, 4.64], ["Mo", -14.05, -4.7, 1.54], ["Mo", -12.44, -6.18, 3.09], ["Mo", -10.92, -4.71, 1.6], ["Mo", -9.33, -3.17, 0.1], ["Mo", -12.4, -9.33, 6.18], ["Mo", -10.87, -7.71, 4.7], ["Mo", -7.88, -4.6, 1.6], ["Mo", -6.24, -3.15, 0.02], ["Mo", -10.99, -10.9, 7.77], ["Mo", -9.36, -9.32, 6.19], ["Mo", -7.72, -7.79, 4.73], ["Mo", -4.64, -4.63, 1.69], ["Mo", -3.16, -3.02, 0.0], ["Mo", -7.84, -11.01, 7.74], ["Mo", -4.7, -7.79, 4.71], ["Mo", -3.09, -6.28, 3.19], ["Mo", -1.5, -4.75, 1.59], ["Mo", -0.05, -3.21, 0.04], ["Mo", -0.05, -6.2, 3.02], ["Mo", -12.39, -3.11, 3.09], ["Mo", -12.45, -6.25, 6.23], ["Mo", -10.84, -4.66, 4.68], ["Mo", -9.37, -3.09, 3.12], ["Mo", -7.82, -1.52, 1.57], ["Mo", -7.79, -4.57, 4.62], ["Mo", -6.25, -3.07, 3.11], ["Mo", -4.67, -1.56, 1.55], ["Mo", -3.19, -6.24, -12.33]]}, "notes_on_the_results": {"doubts": ["In the relaxation up to 12% of a cell's atoms on sites moved by over 0.6 Å, so the lattice has partly rebuilt itself, and the name says only how it began."]}, "run_times": ["relaxations with the learned potential PET-MAD, and not DFT, 4 runs (200 atoms): 41 to 996 s each on 4 vCPUs (AMD EPYC).", "PBEsol relaxation, in VASP, 10 runs (200 atoms): 739 to 8,420 s each on 32 vCPUs (AMD EPYC, Intel Xeon).", "r²SCAN single point with optical matrix elements, in VASP, 6 runs (200 atoms): 2,000 to 5,242 s each on 32 vCPUs (AMD EPYC, Intel Xeon).", "PBEsol single point with optical matrix elements, in VASP, 6 runs (200 atoms): 1,331 to 3,395 s each on 32 vCPUs (AMD EPYC).", "LDA single point with optical matrix elements, in VASP, 6 runs (200 atoms): 1,107 to 2,640 s each on 32 vCPUs (AMD EPYC)."]}